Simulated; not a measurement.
{"formula": "SrRhO3", "space_group": "Pnma", "property": "plasma frequency and Fermi velocity", "method": {"name": "r²SCAN", "program": "The DFT code and BoltzTraP2 26.3.1", "known_error": "In our tests on 28 metals, its plasma frequencies missed the measured ones by 13% in the median and were mostly too high, most of all in the magnets Fe and FeSn, at 1.7 and 2.6 times the measured."}, "notes": ["BoltzTraP2 interpolated the bands from 2592 irreducible k-points. The sums over the Fermi surface are at 300 K, without spin–orbit coupling. The plasma frequency is Drude's, unscreened. All electrons are taken to have one mean free path λ, which isn't calculated. Correlations that make electrons heavier are left out.", "These are the figures of the magnetic order that is given, and can change much with that order.", "The remaining notes are on the crystal's structure and ground state.", "Without a U, r²SCAN can turn an insulating oxide or halide with moments into a metal.", "r²SCAN can give a metal moments that are too large, or that the real one lacks, and can choose the wrong order."], "caution": "The crystal's structure or ground state is in some doubt; see the notes after the results.", "structure": {"cell": {"a": 5.564, "b": 7.85, "c": 5.554}, "sites": [["Sr", "4c", 0.0358, 0.25, 0.4942], ["Rh", "4a", 0, 0, 0], ["O", "4c", 0.489, 0.25, 0.5697], ["O", "8d", 0.2095, 0.5358, 0.7094]], "relaxed_in": "r²SCAN", "starting_structure": "a calculated one from the Materials Project"}, "values": {"plasma_frequency_eV": 1.87, "rms_fermi_velocity_1e5_m_per_s": 1.95, "resistivity_times_mean_free_path_1e-16_ohm_m2": 30.5, "lowest_plasma_frequency_eV": 1.74, "highest_plasma_frequency_eV": 2.06, "resistivity_times_mean_free_path_along_best_axis_1e-16_ohm_m2": 26.4, "resistivity_times_mean_free_path_along_worst_axis_1e-16_ohm_m2": 34.0, "spin_polarisation_of_current_percent": -100}, "ground_state": {"method": "r²SCAN", "program": "dft", "energy_above_hull_meV_per_atom": 19, "magnetic_order": "ferromagnetic"}, "notes_on_the_results": {"notes": ["The plasma frequency is 2.06 eV along b, 1.78 along a and 1.74 along c, with a root mean square of 1.87.", "The resistivity times λ is 26.4 × 10⁻¹⁶ Ω m² along b, 32.0 along a and 34.0 along c, with a harmonic mean of 30.5.", "The mean plasma frequency is 0.00 eV for the majority spin and 1.87 eV for the minority spin, which add in squares. In these sums the two spins have 0.00 and 0.42 states per eV and atom. With one relaxation time, the current's spin polarisation is 100%, in favour of the minority spin.", "The remaining notes are on the crystal's structure and ground state.", "The crystal lies 19 meV per atom above another structure of this formula, one built by analogy with a form of CaRhO₃, in space group Cmcm.", "The ground state leaves out spin–orbit coupling, which is strong on Rh, and can change or remove the moments, and with them the order and any gap."]}, "run_times": {"this_property": ["r²SCAN single point with band energies, 16 runs (20 atoms, 512 k-points, spin-polarised): from 35 s (bands at 64 k-points) to 76 s (bands at 432 k-points) on 16 vCPUs, summing to 14 min.", "BoltzTraP2, band interpolation and Boltzmann transport, 5 runs (20 atoms, 16 bands): from 5 s (389 irreducible k-points) to 45 s (2,592 irreducible k-points) on 4 vCPUs (AMD EPYC), summing to 75 s.", "Together these used 3.8 vCPU-hours."]}}